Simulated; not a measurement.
{"formula": "MgTiO3", "space_group": "R3c", "property": "point defect", "of": {"defect": "interstitial H"}, "method": {"name": "DD-RSH-CAM supercell at one k-point, with the atoms held where r²SCAN left them after a search in PBEsol, and corrected for its size", "program": "Our DFT code for the hybrid's energies, with VASP 6.6.1 for the search and the defect's orbitals, our DFT code for the band gap and the permittivities, and pydefect 0.10.1 for the correction", "known_error": "This sort of defect wasn't checked systematically, but donors' levels deeper than 0.1 eV were 0.4 eV from measured ones on average, and anion vacancies' 0.2 eV. Those checks against measurement, and any on this hybrid's levels in the notes, took its energies from VASP, and weren't repeated with our DFT code's, which are used here."}, "notes": ["Charges from +1 to −1 were calculated, in a supercell of 80 atoms whose images lie 10.1 Å apart. There, at one mean-value k-point, away from Γ, VASP relaxed ten defect structures with PBEsol, and then, with r²SCAN, the best at each charge that the defect held. A relaxation stops, often at its first step in the second functional, once it is predicted to gain under 4 meV more in the first or 8 meV in the second, and that gain is counted. One that runs out of steps may have up to 50 meV left. The size correction (after Kumagai and Oba) uses a static permittivity of 17 to 24 by axis.", "Only its likeliest places were calculated, so a lower one may have been missed. Only the nearest neighbours are listed, so longer bonds may be left out.", "The remaining notes are on the crystal's structure and ground state.", "In a wide-gap oxide of Ti, V, Nb, Ta, Mo or W, the gap in r²SCAN is typically 0 to 15% below the measured edge of absorption, by our tests."], "caution": "Some of these results are doubtful; see the notes after them.", "values": {"host_band_gap_eV": 6.45, "stable_charges": [1, 0, -1], "transition_levels": [{"charges": "+1/0", "above_valence_band_eV": 4.72, "below_conduction_band_eV": 1.73}, {"charges": "0/-1", "above_valence_band_eV": 6.1, "below_conduction_band_eV": 0.35}]}, "structure": {"cell": {"a": 5.069, "c": 13.74}, "sites": [["Mg", "6a", 0, 0, 0], ["Ti", "6a", 0, 0, 0.2141], ["O", "18b", 0.0426, 0.3465, 0.2735]], "relaxed_in": "r²SCAN", "starting_structure": "a calculated one from the Materials Cloud three-dimensional crystals database, as copied in the data set Massive Atomic Diversity"}, "ground_state": {"method": "r²SCAN", "program": "our DFT code", "energy_above_hull_meV_per_atom": 21, "magnetic_order": "none"}, "notes_on_the_results": {"notes": ["VASP then ran DD-RSH-CAM on four of the defect's structures and on the perfect cell, with the atoms held. Those are the states that were stable in r²SCAN or might become so, and the hybrid hasn't tested any other charge. The valence-band top is the perfect cell's highest level, moved by r²SCAN's step from its k-point to the true top, and the gap of 6.5 eV is DD-RSH-CAM's by our DFT code. DD-RSH-CAM's share of exact exchange falls from 100% at short range to 21% at long range, which is the inverse of the crystal's electronic permittivity, and is half way between at 0.3 Å. Where a band edge is made of d levels whose shell isn't full, DD-RSH-CAM's gap can be far too wide: by 1 to 3 eV in the monoxides from MnO to NiO (Liu et al., 2020, J. Phys.: Condens. Matter 32, 015502). In our tests it is 0.7 eV too wide in TiO₂, whose shell is empty, and in LiCoO₂, whose cobalt has no moment, it is 6.5 eV where HSE06 gives 4.2. Our DFT code then ran each of VASP's DD-RSH-CAM supercells again, with its own PAW files, starting from VASP's spins, and sought no other spin. The hybrid's energies and forces, the potentials for its size corrections and the perfect cell's levels are all our DFT code's. VASP's runs give only the shapes and heights of the defect's orbitals, which decide whether a state counts, and the atoms' shares of the spin.", "As the Fermi level rises through the gap, the defect's charge goes from +1 to 0, then −1. (+1/0) lies 4.72 eV above the valence-band top and 1.73 eV below the conduction-band bottom. (0/−1) lies 6.10 eV above the valence-band top and 0.35 eV below the conduction-band bottom.", "Counting from the valence-band top, the study from r²SCAN's energies, in HSE06's gap of 5.1 eV, has (+1/0) at 4.22 eV; (0/−1) unsettled at 4.64 eV. That puts (+1/0) 0.90 eV below HSE06's conduction-band bottom. That study's energy at a charge of 0 isn't plain r²SCAN's, whose self-interaction tends to spread a carrier. The trapped electron's energy is taken from its orbital, as calculated in the same structure without that carrier.", "At a charge of +1, it has 1 O at 1.01 Å. At a charge of 0, with one unpaired electron and 92% of the atoms' spin on one Ti, it has 1 O at 0.99 Å. At a charge of −1, it has 1 Ti at 1.59 Å.", "At a charge of 0, DD-RSH-CAM leaves a force of 1.0 eV/Å, net of any in the perfect cell, on an atom, so that state might gain up to some tenths of an eV by relaxing. With self-interaction taken out, the study in r²SCAN traps an electron 0.90 eV from the conduction-band bottom, at a charge of 0. Methods can differ by half an eV or more on such a carrier, even on one structure.", "In the study in r²SCAN, the last electron at a charge of −1 is bound hardly more deeply, if at all, than one that traps itself in the perfect crystal, which gains 0.50 eV with its self-interaction avoided. So it may belong or pass to the host, and that charge may not be stable.", "The remaining notes are on the crystal's structure and ground state.", "The crystal lies 21 meV per atom above another structure of this formula, a measured one (COD 9003758) in space group R-3."]}, "run_times": {"this_property": ["Our DFT code, r²SCAN DFPT permittivity and Born charges with their ground state (10 atoms, 108 k-points, further k-points of its own for the field's response): 13 s on 4 vCPUs (AMD EPYC).", "Our DFT code, RPA@r²SCAN dielectric matrix at one q-point with its ground state (10 atoms, 9 k-points, 915 empty bands, 150 eV screening cutoff): 11 s on 16 vCPUs (AMD EPYC).", "Our DFT code, DD-RSH-CAM single point (10 atoms, 4×4×4 k-mesh): 14 s on 16 vCPUs (AMD EPYC).", "Our DFT code, DD-RSH-CAM's screened stand-in single point with band energies (10 atoms, 4×4×4 k-mesh, bands at 4 k-points): 26 s on 16 vCPUs (AMD EPYC).", "Our DFT code, r²SCAN single point (10 atoms, 108 k-points): 6 s on 4 vCPUs (AMD EPYC).", "Our DFT code, HSE06 single point with band energies (10 atoms, 4×4×4 k-mesh, bands at 4 k-points): 18 s on 16 vCPUs (AMD EPYC).", "Our DFT code, r²SCAN single point with band energies (10 atoms, 6×6×6 k-mesh, bands at 4 k-points): 10 s on 4 vCPUs (AMD EPYC).", "Our DFT code, r²SCAN DFPT Γ-point phonons, permittivity and Born charges with their ground state (10 atoms, 108 k-points, further k-points of its own for the field's response): 14 s on 16 vCPUs (AMD EPYC).", "pydefect, finite-size charge corrections, 22 runs: 2 to 4 s each on 4 vCPUs, summing to 58 s.", "Our DFT code, DD-RSH-CAM single point of a supercell, 5 runs (1 k-point): from 3.6 min (80 atoms) to 33 min (81 atoms, spin-polarised) on 4 vCPUs (Intel Xeon), summing to 63 min.", "Its runs, timed or not, include those on the perfect crystal, and the semilocal search for the defect's structures."]}}